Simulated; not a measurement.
{"formula": "Ta2NiTeSe4", "space_group": "Cmcm", "property": "plasma frequency and Fermi velocity", "method": {"name": "r²SCAN+rVV10", "program": "The DFT code and BoltzTraP2 26.3.1", "known_error": "In our tests on 28 metals, its plasma frequencies missed the measured ones by 13% in the median and were mostly too high, most of all in the magnets Fe and FeSn, at 1.7 and 2.6 times the measured."}, "notes": ["BoltzTraP2 interpolated the bands from 1866 irreducible k-points. The sums over the Fermi surface are at 300 K, without spin–orbit coupling. The plasma frequency is Drude's, unscreened. All electrons are taken to have one mean free path λ, which isn't calculated. Correlations that make electrons heavier are left out."], "caution": "Some of these results are doubtful; see the notes after them.", "structure": {"cell": {"a": 3.51, "b": 13.239, "c": 15.896}, "sites": [["Ni", "4c", 0, 0.2106, 0.25], ["Ta", "8f", 0, 0.2731, 0.607], ["Te", "4c", 0, 0.8465, 0.25], ["Se", "8f", 0, 0.0935, 0.141], ["Se", "8f", 0, 0.3548, 0.0456]], "relaxed_in": "r²SCAN+rVV10", "starting_structure": "a calculated one, made by putting other elements into a structure from the Materials Project or the Crystallography Open Database and relaxing it with the learned potential PET-OMat"}, "values": {"plasma_frequency_eV": 1.43, "rms_fermi_velocity_1e5_m_per_s": 2.82, "resistivity_times_mean_free_path_1e-16_ohm_m2": 73.3, "lowest_plasma_frequency_eV": 0.5, "highest_plasma_frequency_eV": 2.19, "resistivity_times_mean_free_path_along_best_axis_1e-16_ohm_m2": 33.9, "resistivity_times_mean_free_path_along_worst_axis_1e-16_ohm_m2": 350}, "ground_state": {"method": "r²SCAN+rVV10", "program": "dft", "energy_above_hull_meV_per_atom": 19, "magnetic_order": "none"}, "notes_on_the_results": {"notes": ["The plasma frequency is 2.19 eV along a, 1.06 along c and 0.50 along b, with a root mean square of 1.43. On their own k-mesh, these sums have 0.23 states per eV and atom at the Fermi level.", "The resistivity times λ is 33.9 × 10⁻¹⁶ Ω m² along a, 117 along c and 350 along b, with a harmonic mean of 73.3.", "In this method it has few carriers, whose number rests on a slight overlap of the bands, so these figures are only rough."]}, "run_times": {"this_property": ["r²SCAN+rVV10 single point with band energies, 10 runs (16 atoms, 160 k-points): from 14 s (bands at 68 k-points) to 2.5 min (bands at 933 k-points) on 16 vCPUs, summing to 16 min.", "BoltzTraP2, band interpolation and Boltzmann transport, 5 runs (16 atoms, 8 bands): from 2 s (68 irreducible k-points) to 18 s (1,866 irreducible k-points) on 4 vCPUs (Intel Xeon), summing to 28 s.", "Together these used 4.3 vCPU-hours."]}}